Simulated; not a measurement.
{"formula": "PdBi", "space_group": "P6_3/mmc", "property": "phonon-limited electrical resistivity", "method": {"name": "Harmonic phonons and their coupling to the electrons by linear response in r²SCAN, without spin–orbit coupling, and then the Boltzmann equation, whose result our own script scales to the converged plasma energy", "program": "dft", "known_error": "In our tests it gave 0.35 to 1.6 times the measured resistivities of 37 compounds, and typically 0.85 times."}, "notes": ["The mesh of phonons stands for a supercell 12 Å wide. The electrons' smearing of 0.4 eV, with which the phonons were calculated, can hide a weak charge-density wave. For the sums over the Fermi surface, the phonons and their coupling were interpolated onto a much denser mesh.", "The resistivity that is given without an axis is the inverse of the conductivity's mean over directions, the mean free path is a mean too, and the plasma energy a root mean square.", "Spin–orbit coupling is left out, which may matter with Bi.", "In our tests on 20 superconductors, λ in r²SCAN was typically 1.5 times the value inferred from experiment."], "caution": "Some of these results are doubtful; see the notes after them.", "structure": {"cell": {"a": 4.265, "c": 5.747}, "sites": [["Pd", "2a", 0, 0, 0], ["Bi", "2c", "1/3", "2/3", 0.25]], "relaxed_in": "r²SCAN", "starting_structure": "a measured one from the Crystallography Open Database"}, "values": {"resistivity_300K_microohm_cm": 11, "resistivity_by_axis_300K_microohm_cm": {"a": 10, "c": 13}, "resistivity_rise_300K_percent_per_K": 0.34, "resistivity_77K_microohm_cm": 2.5, "resistivity_of_8nm_wire_along_best_of_three_axes_300K_microohm_cm": 23, "current_weighted_mean_free_path_300K_nm": 9.9, "drude_lifetime_300K_fs": 8.8, "electronic_thermal_conductivity_by_wiedemann_franz_300K_W_per_m_K": 66, "plasma_energy_eV": 7.0, "plasma_energy_by_axis_eV": {"a": 7.3, "c": 6.6}, "root_mean_square_fermi_speed_1e6_m_per_s": 1.04, "states_of_both_spins_at_fermi_level_per_eV_per_atom": 0.4, "electron_phonon_coupling_lambda": 0.46, "transport_electron_phonon_coupling": 0.47, "phonon_energy_below_which_half_of_the_transport_coupling_lies_meV": 8.0, "phonon_energy_below_which_half_of_the_resistivity_at_77K_lies_meV": 7.1}, "ground_state": {"method": "r²SCAN", "program": "dft", "energy_above_hull_meV_per_atom": 0, "magnetic_order": "none"}, "notes_on_the_results": {"notes": ["The density of states is averaged over much less than 0.1 eV, and a mean over that range differs from it.", "In μΩ cm, the resistivity is 1207 times the transport coupling, λ_tr, over the square of the plasma energy in eV, times 0.99 for how fully 300 K excites the phonons, and times 1.00 for the rest: the current favours the states that scatter least, and the bands change within kT of the Fermi level. The rise with temperature and the value at 77 K are by Ziman's formula, which at 77 K lay 10 to 80% above the full Boltzmann equation in our tests.", "The wire is a square one along a, the best of three directions at right angles, whose walls scatter every electron diffusely. Wires in other directions may differ: in our two tests on cubic metals, they gave up to 7% more in NiAl, and about twice as much in ReO₃.", "The mean free path isn't scaled to the converged plasma energy, and its convergence with the mesh for the Fermi surface wasn't checked. With an eighth of the points on the mesh for the Fermi surface, the resistivity comes out 3% higher, and changes by up to 3% along single directions, and the wire's differs by 4%. The full mesh's density of states is within 3% of the converged one. The phonons' own mesh wasn't refined. At q = (0.5, 0, 0) and q = (0.5, 0, 0.5) in the reciprocal axes of the cell that is given, where a distortion would double the primitive cell, the phonons are merely interpolated, so an instability there could be missed."]}, "run_times": {"this_property": ["r²SCAN single point (4 atoms, 108 k-points): 3 s on 4 vCPUs (Intel Xeon 6975P-C).", "r²SCAN relaxation, 2 runs (4 atoms): 4 s (567 k-points, 4 steps) and 12 s (3,072 k-points, 3 steps) on 4 vCPUs (Intel Xeon 6975P-C).", "r²SCAN DFPT electron–phonon coupling with its ground state, Boltzmann resistivity and Eliashberg equations (4 atoms, 486 k-points, 18-point q-mesh, 18,000-point fine k- and q-mesh): 24 min on 16 vCPUs (AMD EPYC).", "Together these used 6.5 vCPU-hours."]}}